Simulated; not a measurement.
{"formula": "BaSi4O9", "space_group": "P-6c2", "property": "band gap", "method": {"name": "HSE06, without phonons or spin–orbit coupling, but for the values that name the coupling", "program": "dft"}, "structure": {"cell": {"a": 6.511, "c": 9.376}, "sites": [["Ba", "2a", 0, 0, 0], ["Si", "2c", "1/3", "2/3", 0], ["Si", "6k", 0.4544, 0.0328, 0.25], ["O", "6k", 0.4024, 0.2567, 0.25], ["O", "12l", 0.1103, 0.4395, 0.107]], "relaxed_in": "r²SCAN", "starting_structure": "a calculated one from the Materials Project"}, "values": {"band_gap_eV": 6.19, "gap_type": "indirect", "valence_top_at": "M", "conduction_bottom_at": "Γ", "least_direct_gap_eV": 6.4, "least_direct_gap_at": "Γ", "band_gap_with_spin_orbit_eV": 6.19}, "ground_state": {"method": "r²SCAN", "program": "dft", "energy_above_hull_meV_per_atom": 9, "band_gap_eV": 5.05, "magnetic_order": "none"}, "notes_on_the_results": {"notes": ["Spin–orbit coupling doesn't change the gap in r²SCAN on this structure, and so is taken not to change HSE06's."], "on_the_method": {"known_error": "In our tests on 19 crystals other than halides to which it gave over 6 eV, HSE06 missed the measured gap, mostly an edge of absorption, by 0.65 eV on average, and was usually too narrow."}}, "run_times": {"this_property": ["HSE06 single point with band energies (28 atoms, 18 k-points, bands at 1 k-point): 50 s on 16 vCPUs (AMD EPYC).", "r²SCAN+SOC single point with band energies (28 atoms, 48 k-points, with a search for the band edges): 5.0 min on 16 vCPUs (AMD EPYC).", "Together these used 94 vCPU-minutes.", "Of these, the runs added for a study of the band edges with spin–orbit coupling used 81 vCPU-minutes."]}}